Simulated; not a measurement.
{"material": "amorphous SiO₂/largely crystalline HfO₂ with an oxide layer of 75% Al and 25% Lu", "family": "dipole layers between amorphous silica and largely crystalline hafnia", "design": {"dopant": "Al", "codopant": "Lu", "share": 25}, "added_cations_1e14_per_cm2": {"Al": 5.44, "Lu": 1.81}, "method": "Learned potentials made this structure. NEP89 quenched the two films, and PET-MAD relaxed them, and then, with every mass set to 25 u, melted the middle of the stack at 5000 K, held it at 3200 K for 4.5 ps, cooled it to 1400 K in 9 ps and then to 100 K, and relaxed it. r²SCAN at 500 eV (PAW, Γ point, dipole correction) then relaxed it for up to 12 steps, towards 0.12 eV/Å. Atoms tagged 0 stayed where the potentials put them, and those tagged 2 moved as one body. The undoped stacks' and crystalline oxides' values were calculated beforehand in the DFT code, with the same PAW files. A threshold shift is the vacuum step of a blank, which is the same stack with a layer of HfO₂, less this stack's.", "check_against_measurements": "This method missed its check: for six elements, differences between mean shifts were 0.32 V off, where 0.25 was allowed and predicting no change gives 0.44. That supports a large change's direction, and not its size. The other quantities are unchecked. Measured with Al alone, in other stacks: +40 mV for each 10¹⁴/cm² (Suarez-Segovia et al., IEEE Electron Device Letters), and +0.12 V for 0.56 nm of its oxide (Zheng et al., IEEE Transactions on Electron Devices, 2022). No measured shift was compared for Lu.", "limits": "There is no silicon channel, gate metal or fixed charge, and the layer was put at the interface by hand. The potentials have no explicit long-range electrostatics. PET-MAD's energies favour large dipoles more than r²SCAN's do, so it probably exaggerates differences between layers. The slab's free faces can set its gap. The melt's height is fixed by an assumed volume for each oxide, which the added thickness mostly repeats.", "note": "This is one small glass. Its step scatters from glass to glass by 0.6 to 1.2 V, depending on the layer, so only the mean of many is a prediction. A state's shares are as the DFT code divides it among the atoms, and another division would give other shares.", "zero_of_the_shifts": "The blank only adds HfO₂ to HfO₂, which should shift nothing, yet its vacuum step lies 0.26 ± 0.05 V from that of the stack with no layer, for an unknown cause. So the zero of these shifts is unsure by about that much, and those from the blank were mostly more negative than the measured ones. This layer's mean shift is negative from the blank and positive from the stack with no layer, so the calculation doesn't show which way it moves a threshold.", "threshold_shift_of_all_cells_V": {"mean": -0.041, "standard_error": 0.077, "cells": 127, "mean_from_the_stack_with_no_layer": 0.223}, "r2SCAN": {"vacuum_step_hafnia_less_silica_eV": -0.94, "slab_gap_eV": 4.483, "highest_filled_state_shares": {"Si": 0.0, "O": 0.95, "Hf": 0.05, "Lu": 0.0, "Al": 0.0}, "lowest_empty_state_shares": {"Si": 0.0, "O": 0.38, "Hf": 0.6, "Lu": 0.0, "Al": 0.01}, "threshold_shift_V": -0.754, "largest_force_left_eV_per_angstrom": 0.119, "dopants": {"Al": {"effective_coordination_number": 4.17, "oxygen_bond_angstrom": 1.786, "share_of_its_oxygens_on_Si": 0.43, "share_of_its_oxygens_on_Hf": 0.52}, "Lu": {"effective_coordination_number": 4.79, "oxygen_bond_angstrom": 2.187, "share_of_its_oxygens_on_Si": 0.56, "share_of_its_oxygens_on_Hf": 0.33}}, "Si_O_Si_bridges": 41, "oxygens_on_one_Si": 14, "O_O_bonds": 0}, "structure_from_the_learned_potentials": {"cell_angstrom": [10.5, 10.5, 29.0], "elements": "Si O O O O O Si O O O O O Si Si O Si O O O Si O O O Si O Si Si Si O O Si Si O Si Si Si O O O Si Si O Si O O Si O O O O O Si O Si O O O O Si O Si O Si O O O O O O O O O O O O O O O Hf Hf O O O O O Hf Hf Hf Hf O O O O O O O Hf O Hf Hf O Hf O Hf Hf O O O O O Hf O O O O O O Hf O O O Hf O O Hf Hf O Hf O O Hf O Hf Hf O Hf O O O O O O Hf Hf O Lu Al O Al O O O Al O O O Al O Lu Al O O Al O", "tags": "11011111001111111000010010000111011000100000100000101010101000101110011111122212122121211121221121222221222111211212211212111112221221221112221111111111111111111111", "positions_angstrom": [[9.001, 2.331, 11.714], [1.454, 5.147, 14.39], [5.498, 1.942, 7.932], [5.014, 7.338, 11.74], [7.819, 1.177, 12.027], [3.49, 8.257, 9.831], [2.651, 6.899, 9.524], [2.249, 9.287, 13.66], [8.62, 5.064, 6.832], [3.021, 6.167, 8.139], [2.693, 0.665, 11.763], [8.237, 3.709, 11.376], [4.901, 8.467, 10.593], [6.533, 0.979, 13.069], [3.8, 5.275, 12.972], [0.295, 4.889, 15.541], [5.813, 4.936, 11.109], [2.45, 4.68, 5.93], [6.457, 4.384, 8.161], [3.416, 8.642, 6.393], [3.221, 0.674, 7.572], [7.974, 5.707, 9.572], [1.993, 8.897, 7.189], [6.089, 3.212, 7.11], [2.166, 1.533, 16.489], [8.752, 9.887, 7.454], [2.376, 6.126, 6.624], [6.188, 8.374, 7.944], [5.011, 3.895, 6.106], [4.029, 1.747, 10.04], [2.566, 6.092, 13.696], [4.228, 0.873, 11.357], [9.232, 0.253, 6.155], [7.482, 5.166, 11.078], [3.129, 1.483, 15.227], [0.744, 7.982, 7.716], [3.233, 3.182, 7.925], [9.786, 8.64, 7.627], [1.121, 7.472, 9.262], [7.53, 5.58, 7.948], [8.826, 3.444, 6.734], [0.48, 1.343, 7.772], [0.002, 1.269, 6.213], [3.533, 9.895, 5.363], [3.223, 5.792, 10.564], [3.462, 3.5, 6.326], [7.404, 2.807, 6.262], [4.726, 8.61, 7.327], [8.807, 0.345, 8.774], [3.287, 2.171, 5.419], [7.816, 6.11, 12.337], [3.953, 1.818, 8.474], [0.358, 10.04, 12.426], [2.821, 0.724, 5.966], [1.84, 1.415, 14.037], [9.991, 2.781, 5.806], [5.182, 1.611, 12.427], [9.069, 2.975, 8.276], [4.503, 5.771, 11.59], [6.768, 6.92, 7.526], [9.789, 1.638, 8.833], [0.836, 6.633, 6.786], [1.769, 0.164, 12.936], [7.237, 9.408, 7.28], [4.93, 9.96, 11.154], [9.958, 1.897, 10.441], [9.855, 2.15, 13.084], [3.229, 7.18, 5.712], [1.272, 0.677, 5.452], [9.298, 5.509, 15.293], [6.854, 1.461, 14.584], [6.133, 8.416, 9.549], [0.94, 5.5, 16.88], [9.204, 5.489, 19.976], [8.814, 1.928, 19.968], [10.12, 5.432, 23.588], [2.063, 5.438, 23.627], [7.632, 3.689, 21.819], [2.351, 1.702, 18.472], [0.915, 0.182, 23.208], [6.208, 0.589, 17.391], [10.158, 3.681, 21.63], [2.065, 8.931, 23.627], [3.917, 5.271, 16.467], [4.865, 5.444, 23.569], [10.037, 0.192, 19.402], [3.496, 8.936, 22.093], [10.073, 3.676, 19.492], [2.472, 5.51, 18.13], [1.428, 7.15, 18.959], [4.867, 1.943, 23.571], [10.443, 9.104, 17.854], [10.157, 7.183, 21.631], [4.906, 7.188, 21.61], [1.515, 10.438, 19.351], [6.222, 5.551, 19.007], [8.748, 5.439, 22.115], [1.406, 4.252, 19.233], [8.748, 1.939, 22.115], [0.916, 7.184, 23.209], [7.634, 7.191, 21.819], [6.156, 0.192, 23.202], [4.865, 8.941, 23.567], [2.305, 8.909, 18.254], [0.917, 3.683, 23.21], [2.377, 0.184, 21.809], [4.905, 3.687, 21.614], [6.21, 8.894, 19.266], [8.627, 6.924, 17.8], [3.805, 5.411, 19.914], [6.158, 3.69, 23.202], [8.656, 3.746, 17.931], [3.73, 8.863, 19.987], [7.305, 5.441, 23.632], [3.682, 1.993, 20.028], [2.38, 3.687, 21.812], [10.121, 8.94, 23.587], [6.201, 10.202, 15.617], [6.177, 1.969, 19.616], [2.067, 1.933, 23.627], [8.046, 9.271, 15.619], [6.158, 7.191, 23.199], [6.13, 3.513, 17.358], [3.681, 0.101, 18.098], [5.121, 7.289, 19.528], [7.511, 5.396, 17.44], [9.67, 8.132, 13.709], [3.497, 1.936, 22.095], [7.308, 1.943, 23.637], [7.63, 0.193, 21.821], [4.988, 3.688, 19.494], [7.305, 8.942, 23.633], [3.496, 5.438, 22.095], [5.14, 0.058, 19.413], [2.377, 7.186, 21.808], [8.748, 8.942, 22.113], [9.071, 8.959, 20.041], [0.398, 1.984, 18.652], [3.606, 3.401, 17.995], [4.904, 0.189, 21.614], [10.125, 1.933, 23.583], [10.156, 0.18, 21.628], [9.894, 7.313, 19.259], [7.517, 2.026, 18.144], [4.099, 2.737, 15.147], [8.89, 10.117, 13.612], [3.359, 8.936, 15.073], [6.441, 6.194, 15.879], [0.147, 1.947, 14.661], [0.118, 3.299, 15.646], [10.073, 0.378, 15.225], [2.212, 8.964, 16.35], [4.698, 6.812, 16.083], [1.705, 6.963, 12.628], [3.944, 7.295, 17.848], [5.065, 8.547, 15.704], [4.576, 3.678, 16.495], [8.81, 0.55, 17.737], [8.07, 6.79, 14.279], [0.765, 8.319, 13.058], [4.047, 0.17, 14.938], [3.383, 7.106, 14.719], [9.452, 9.879, 16.589], [6.636, 9.868, 13.388]]}, "structure_after_r2SCAN": {"cell_angstrom": [10.5, 10.5, 29.0], "elements": "Si O O O O O Si O O O O O Si Si O Si O O O Si O O O Si O Si Si Si O O Si Si O Si Si Si O O O Si Si O Si O O Si O O O O O Si O Si O O O O Si O Si O Si O O O O O O O O O O O O O O O Hf Hf O O O O O Hf Hf Hf Hf O O O O O O O Hf O Hf Hf O Hf O Hf Hf O O O O O Hf O O O O O O Hf O O O Hf O O Hf Hf O Hf O O Hf O Hf Hf O Hf O O O O O O Hf Hf O Lu Al O Al O O O Al O O O Al O Lu Al O O Al O", "tags": "11011111001111111000010010000111011000100000100000101010101000101110011111122212122121211121221121222221222111211212211212111112221221221112221111111111111111111111", "positions_angstrom": [[9.025, 2.429, 11.686], [1.429, 5.305, 14.296], [5.498, 1.942, 7.932], [5.014, 7.39, 11.729], [7.825, 1.301, 12.001], [3.486, 8.284, 9.809], [2.655, 6.917, 9.518], [2.209, 9.423, 13.615], [8.62, 5.064, 6.832], [3.021, 6.167, 8.139], [2.689, 0.764, 11.728], [8.27, 3.803, 11.345], [4.887, 8.515, 10.583], [6.536, 1.12, 13.043], [3.802, 5.372, 12.966], [0.285, 5.057, 15.458], [5.834, 4.991, 11.104], [2.45, 4.68, 5.93], [6.457, 4.384, 8.161], [3.416, 8.642, 6.393], [3.221, 0.674, 7.572], [7.982, 5.75, 9.55], [1.993, 8.897, 7.189], [6.089, 3.212, 7.11], [2.131, 1.718, 16.401], [8.752, 9.887, 7.454], [2.376, 6.126, 6.624], [6.188, 8.374, 7.944], [5.011, 3.895, 6.106], [4.058, 1.79, 10.029], [2.567, 6.239, 13.632], [4.229, 0.932, 11.351], [9.232, 0.253, 6.155], [7.497, 5.239, 11.058], [3.123, 1.646, 15.159], [0.744, 7.982, 7.716], [3.233, 3.182, 7.925], [9.786, 8.64, 7.627], [1.122, 7.479, 9.258], [7.53, 5.58, 7.948], [8.826, 3.444, 6.734], [0.48, 1.343, 7.772], [0.002, 1.269, 6.213], [3.533, 9.895, 5.363], [3.25, 5.816, 10.546], [3.462, 3.5, 6.326], [7.404, 2.807, 6.262], [4.726, 8.61, 7.327], [8.807, 0.345, 8.774], [3.287, 2.171, 5.419], [7.826, 6.212, 12.287], [3.953, 1.818, 8.474], [0.349, 10.171, 12.342], [2.821, 0.724, 5.966], [1.838, 1.565, 13.967], [9.991, 2.781, 5.806], [5.178, 1.707, 12.393], [9.069, 2.975, 8.276], [4.52, 5.821, 11.579], [6.768, 6.92, 7.526], [9.789, 1.638, 8.833], [0.836, 6.633, 6.786], [1.742, 0.3, 12.89], [7.237, 9.408, 7.28], [4.895, 10.0, 11.165], [9.971, 1.939, 10.427], [9.875, 2.248, 13.051], [3.229, 7.18, 5.712], [1.272, 0.677, 5.452], [9.298, 5.692, 15.225], [6.843, 1.622, 14.55], [6.126, 8.463, 9.546], [0.946, 5.681, 16.781], [9.192, 5.703, 19.879], [8.812, 2.142, 19.872], [10.136, 5.646, 23.495], [2.079, 5.652, 23.534], [7.647, 3.904, 21.726], [2.358, 1.9, 18.389], [0.931, 0.396, 23.115], [6.218, 0.763, 17.334], [10.174, 3.895, 21.538], [2.08, 9.145, 23.534], [3.919, 5.453, 16.388], [4.881, 5.658, 23.476], [10.051, 0.403, 19.326], [3.512, 9.15, 22.0], [10.08, 3.894, 19.411], [2.472, 5.714, 18.038], [1.431, 7.345, 18.861], [4.882, 2.157, 23.478], [10.453, 9.294, 17.786], [10.173, 7.398, 21.538], [4.922, 7.402, 21.518], [1.521, 10.632, 19.261], [6.231, 5.76, 18.937], [8.764, 5.653, 22.022], [1.406, 4.474, 19.148], [8.764, 2.153, 22.022], [0.932, 7.398, 23.117], [7.65, 7.405, 21.727], [6.172, 0.406, 23.11], [4.881, 9.155, 23.474], [2.308, 9.105, 18.171], [0.933, 3.897, 23.117], [2.393, 0.398, 21.716], [4.921, 3.901, 21.521], [6.208, 9.09, 19.177], [8.631, 7.138, 17.71], [3.809, 5.618, 19.814], [6.174, 3.904, 23.109], [8.664, 3.943, 17.846], [3.734, 9.067, 19.89], [7.321, 5.655, 23.539], [3.682, 2.206, 19.938], [2.396, 3.901, 21.719], [10.137, 9.154, 23.494], [6.206, 10.359, 15.575], [6.178, 2.178, 19.539], [2.083, 2.147, 23.534], [8.05, 9.438, 15.567], [6.174, 7.405, 23.106], [6.124, 3.702, 17.286], [3.691, 0.313, 18.006], [5.117, 7.493, 19.442], [7.529, 5.595, 17.384], [9.658, 8.264, 13.591], [3.513, 2.15, 22.002], [7.324, 2.157, 23.544], [7.646, 0.407, 21.728], [4.987, 3.889, 19.401], [7.321, 9.156, 23.54], [3.512, 5.652, 22.002], [5.149, 0.263, 19.324], [2.393, 7.4, 21.715], [8.764, 9.156, 22.02], [9.074, 9.17, 19.95], [0.419, 2.194, 18.619], [3.603, 3.589, 17.904], [4.92, 0.403, 21.521], [10.141, 2.147, 23.49], [10.172, 0.394, 21.535], [9.897, 7.527, 19.173], [7.525, 2.226, 18.074], [4.082, 2.908, 15.076], [8.904, 10.263, 13.547], [3.363, 9.094, 14.99], [6.444, 6.374, 15.822], [0.171, 2.083, 14.635], [0.089, 3.472, 15.56], [10.085, 0.515, 15.168], [2.228, 9.151, 16.272], [4.702, 6.988, 16.018], [1.733, 7.105, 12.531], [3.952, 7.492, 17.753], [5.063, 8.712, 15.622], [4.574, 3.862, 16.412], [8.828, 0.759, 17.65], [8.05, 6.954, 14.217], [0.762, 8.443, 12.965], [4.036, 0.332, 14.868], [3.375, 7.266, 14.643], [9.444, 10.049, 16.536], [6.652, 10.012, 13.356]]}, "run_times": ["melt and quench of 2 cells with the learned potential PET-MAD, 64 runs (164 atoms): 2,126 to 6,002 s each on 4 vCPUs (AMD EPYC, Intel Xeon).", "r²SCAN relaxation, 128 runs (164 atoms): 113 to 1,000 s each on 16 vCPUs (AMD EPYC, Intel Xeon).", "HSE06 single point, 4 runs (164 atoms): 379 to 558 s each on 16 vCPUs (AMD EPYC)."]}